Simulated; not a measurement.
{"formula": "BiIrS", "space_group": "P2_13", "property": "dielectric response", "method": {"name": "r²SCAN perturbation theory, at 0 K", "program": "dft", "known_error": "In our tests of r²SCAN on salts of Pb or Bi, without spin–orbit coupling, the static permittivity was typically 17% from the measured one and up to 68% (12 crystals), and the electronic permittivity was typically 26% too low where it was over 10 (6 crystals)."}, "notes": ["The indices and the reflectance, at normal incidence, hold well below the gap and above the vibrations, and the polarisability is by Clausius and Mossotti's relation.", "Tensors have x along a and y in the plane of a and b, and a Born tensor is that of the atom at its site's listed position, with a row for each direction of the field.", "The listed frequencies are harmonic, at Γ and transverse, with each degenerate set given once. Stability away from Γ wasn't calculated.", "The static permittivity is for a cell that keeps its shape, so it leaves out any part from a piezoelectric strain.", "The remaining notes are on the crystal's structure and ground state.", "Without spin–orbit coupling, the gap in r²SCAN of a compound of Pb, Bi or Po can be far wider than the real one, as it is in PbTe and Bi₂Te₃.", "With spin–orbit coupling a gap in r²SCAN is usually too narrow, so it needn't be nearer the real one than the gap without."], "caution": "Some of these results are doubtful; see the notes after them.", "values": {"static_permittivity": 25.8, "electronic_permittivity": 19.4, "ionic_permittivity": 6.42, "refractive_index": 4.4, "principal_refractive_indices": [4.404, 4.404, 4.404], "birefringence": 0.0, "reflectance_below_the_gap": 0.397, "electronic_polarisability_Å3_per_formula_unit": 12.1, "static_permittivity_tensor": [[25.8, 0, 0], [0, 25.8, 0], [0, 0, 25.8]], "electronic_permittivity_tensor": [[19.4, 0, 0], [0, 19.4, 0], [0, 0, 19.4]], "born_charges_e": [{"site": "Bi", "mean": 3.87, "tensor": [[3.87, 0.1, 0.39], [0.39, 3.87, 0.1], [0.1, 0.39, 3.87]]}, {"site": "Ir", "mean": -3.88, "tensor": [[-3.88, -1.03, -0.87], [-0.87, -3.88, -1.03], [-1.03, -0.87, -3.88]]}, {"site": "S", "mean": 0.01, "tensor": [[0.01, 0.76, -0.01], [-0.01, 0.01, 0.76], [0.76, -0.01, 0.01]]}], "infrared_active_frequencies_cm-1": [91, 122, 139, 167, 176, 291, 307, 329], "permittivity_that_each_adds": [1.49, 0.18, 1.13, 2.59, 0.9, 0.0, 0.1, 0.02], "other_optical_frequencies_cm-1": [85, 97, 135, 164, 284, 311], "highest_polar_longitudinal_frequency_cm-1": 329}, "measured": ["Measured: highest zone-centre phonon 328.8 cm⁻¹ (single crystal, 295 K, Raman)."], "structure": {"cell": {"a": 6.185}, "sites": [["Bi", "4a", 0.3711, 0.3711, 0.3711], ["Ir", "4a", 0.0217, 0.0217, 0.0217], ["S", "4a", 0.6175, 0.6175, 0.6175]], "relaxed_in": "r²SCAN", "starting_structure": "a calculated one from the Materials Project"}, "ground_state": {"method": "r²SCAN", "program": "dft", "energy_above_hull_meV_per_atom": 0, "magnetic_order": "none"}, "notes_on_the_results": {"notes": ["The k-mesh may be coarse for the vibrations. It wasn't refined further, since a small error in their forces would change the static permittivity by under 4%.", "The least direct gap is only 1.33 eV in r²SCAN, whose gaps are usually too narrow, and spin–orbit coupling is left out, so the electronic permittivity and the figures that follow from it may be far off.", "Of the 6.42 that the ions add to the mean permittivity, 2.59 comes from the vibration at 167 cm⁻¹ (kinetic energy 51% Bi and 47% Ir), 1.49 from that at 91 cm⁻¹ (53% Bi and 43% Ir) and 1.13 from that at 139 cm⁻¹ (91% Ir). The polar vibrations' mean frequency, weighted by what each adds and taken over inverse squares, is 131 cm⁻¹.", "The lowest optical vibration's kinetic energy is 78% Bi and 19% Ir, and the highest one's 95% S."]}, "run_times": {"this_property": ["r²SCAN DFPT Γ-point phonons, permittivity and Born charges with their ground state (12 atoms, 5×5×5 k-mesh, 5×5×5 k-mesh for the density and further k-points of its own for the field's response): 46 s on 16 vCPUs (AMD EPYC)."]}}